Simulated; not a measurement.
{"formula": "Ag8TiS6", "space_group": "Pna2_1", "property": "point defect", "of": {"defect": "Ti vacancy"}, "method": {"name": "r²SCAN supercell at one k-point, searched from several starting structures in PBEsol, corrected for its size, and set against HSE06's band edges", "program": "VASP 6.6.1, with our DFT code for the band edges and the permittivity, and pydefect 0.10.1 for the correction"}, "notes": ["The remaining notes are on the crystal's structure and ground state.", "r²SCAN puts Cu's and Ag's filled d levels too high, so such a compound's gap is typically 0.6 to 1.1 eV too narrow, and can close."], "caution": "Some of these results are doubtful; see the notes after them.", "structure": {"cell": {"a": 15.195, "b": 7.483, "c": 10.641}, "sites": [["Ag", "4a", 0.0153, 0.0061, 0], ["Ag", "4a", 0.0464, 0.2232, 0.2279], ["Ag", "4a", 0.0847, 0.6079, 0.5602], ["Ag", "4a", 0.0895, 0.5673, 0.9076], ["Ag", "4a", 0.1268, 0.2295, 0.7587], ["Ag", "4a", 0.2281, 1.0107, 0.9452], ["Ag", "4a", 0.2282, 0.8816, 0.5591], ["Ag", "4a", 0.2377, 0.5537, 0.7284], ["Ti", "4a", 0.1251, 0.7412, 0.2327], ["S", "4a", 0.0024, 0.7176, 0.1099], ["S", "4a", 0.1272, -0.0155, 0.3631], ["S", "4a", 0.1241, 0.8027, 0.7478], ["S", "4a", 0.1192, 0.2623, -0.0038], ["S", "4a", 0.121, 0.4856, 0.347], ["S", "4a", 0.2448, 0.7399, 0.1023]], "relaxed_in": "r²SCAN", "starting_structure": "a measured one from the Crystallography Open Database"}, "values": {"stable_charges": null, "transition_levels": null, "formation_energy_with_fermi_level_at_valence_band_top_eV": null, "formation_energy_with_fermi_level_in_mid_gap_eV": null}, "ground_state": {"method": "r²SCAN", "program": "our DFT code", "energy_above_hull_meV_per_atom": 4, "magnetic_order": "none"}, "notes_on_the_results": {"notes": ["Charges from +2 to −4 were calculated, in a supercell of 120 atoms whose images lie 13.0 Å apart. There, at one mean-value k-point, away from Γ, VASP relaxed 21 defect structures with PBEsol, and then, with r²SCAN, the best at each charge that the defect held. A relaxation stops, often at its first step in the second functional, once it is predicted to gain under 4 meV more in the first or 8 meV in the second, and that gain is counted. One that runs out of steps may have up to 50 meV left. The size correction (after Kumagai and Oba) uses a static permittivity taken as 19 to 20 by axis. In our DFT code's perturbation theory with r²SCAN a polar vibration is too near zero in frequency to fix the permittivity, and that vibration is taken as real and very soft.", "The band edges are HSE06's, by our DFT code, 1.5 eV apart. Aligned by the mean electrostatic potential, HSE06's valence-band top lies 0.47 eV below r²SCAN's, and its conduction-band bottom 0.11 eV above r²SCAN's, whose gap is 0.93 eV with the supercell's settings. Unless it is said below, a deep level stays put while those edges move, so its depth changes by that edge's shift.", "The defect's levels aren't settled, since at a charge of −4 a run didn't finish or didn't settle, and at a charge of −2 the whole cell rearranged. Started from the same rearrangement, the perfect supercell falls by 0.20 eV in PBEsol, so at the search's rough settings the crystal itself isn't stable.", "These further numbers aren't settled. A state at a charge of −2 isn't counted, since the whole cell rearranged. r²SCAN has only that state, and so no level. The formation energy in mid-gap is then 1.95 eV, under the conditions of growth that favour the defect most.", "The remaining notes are on the crystal's structure and ground state.", "The crystal's relaxation moved far from the starting structure."], "on_the_method": {"known_error": "This sort of defect wasn't checked systematically, but donors' levels deeper than 0.1 eV were 0.4 eV from measured ones on average, and anion vacancies' 0.6 eV; formation energies were 0.5 eV off for Schottky and Frenkel pairs, nearly all in halides, and a like calculation of neutral oxygen vacancies was 0.8 eV off."}}, "run_times": {"this_property": ["Our DFT code, r²SCAN single point (60 atoms, 12 k-points): 25 s on 16 vCPUs (AMD EPYC).", "Our DFT code, HSE06 single point with band energies (60 atoms, 4 k-points, bands at 1 k-point): 47 min on 32 vCPUs (AMD EPYC).", "Our DFT code, r²SCAN single point with band energies (60 atoms, 16 k-points, bands at 4 k-points): 33 s on 16 vCPUs (AMD EPYC).", "Our DFT code, r²SCAN DFPT Γ-point phonons, permittivity and Born charges with their ground state (60 atoms, 24 k-points, further k-points of its own for the field's response): 41 min on 16 vCPUs (AMD EPYC).", "pydefect, finite-size charge corrections, 24 runs: 2 to 4 s each on 4 vCPUs, summing to 75 s.", "Its runs, timed or not, include those on the perfect crystal, and any on an element, but not those behind its hull of competing phases."]}}